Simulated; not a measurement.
{"formula": "PbOs(PO4)2", "space_group": "C2/m", "property": "magnetic ground state among collinear orders", "method": {"name": "r²SCAN", "program": "dft", "known_error": "On insulators without a U in our tests, it told rightly whether a magnet has a net moment or is an antiferromagnet in 124 of 135, missed measured ordered moments by 0.4 μB on average, and gave an order to 9 of 22 that really have none. Its competing phases and elements may have used any of our builds. Put on one zero, their energies agreed within 0.13 meV per atom in nine of ten, but about one magnetic run in fifty ended in another state."}, "notes": ["The moments are spins alone, and a site's is that within a sphere whose radius is about 0.4 of its atom's shortest bond. That holds only a third to three quarters of a 4d or 5d ion's spin.", "A label such as O1 counts that element's sites, in the structure's order.", "The values with spin–orbit coupling rest on a further run, with no atom moved and the spins started along c. All the others leave it out.", "The magnetic orders were compared without spin–orbit coupling, which is strong on Os, and can change which is lowest."], "caution": "Some of these results are doubtful; see the notes after them.", "values": {"magnetic_order": "antiferromagnetic", "kind_of_order_is_decided_in_this_method": true, "net_moment_μB_per_formula_unit": 0.0, "site_moments_μB": {"Os": [0.95, -0.95], "O1": [0.08, -0.08], "O3": [0.03, -0.03]}, "with_spin_orbit": {"sizes_of_spin_moments_μB": {"Os": 0.91}}, "without_it_on_the_same_k_points": {"sizes_of_spin_moments_μB": {"Os": 0.95}}, "list_of_orders": [{"order": "the ground state's order (spins opposed in half of the Os–Os pairs at 4.79 Å and none at 7.56 Å)", "energy_meV_per_magnetic_atom": -8.9}, {"order": "spins opposed in half of the Os–Os pairs at 4.79 Å and all at 7.56 Å", "energy_meV_per_magnetic_atom": -8.6}, {"order": "spins opposed in all of the Os–Os pairs at 4.79 Å and none at 7.56 Å", "energy_meV_per_magnetic_atom": -6.5}, {"order": "spins opposed in all of the Os–Os pairs at 4.79 Å and all at 7.56 Å", "energy_meV_per_magnetic_atom": -5.8}, {"order": "parallel spins", "energy_meV_per_magnetic_atom": 0}]}, "structure": {"cell": {"a": 8.039, "b": 5.218, "c": 7.553, "beta": 93.85}, "sites": [["Pb", "2a", 0, 0, 0], ["Os", "2c", 0, 0, 0.5], ["P", "4i", 0.3677, 0, 0.7128], ["O", "4i", 0.2408, 0, 0.5511], ["O", "4i", 0.3022, 0, 0.895], ["O", "8j", 0.0217, 0.2561, 0.303]], "relaxed_in": "r²SCAN", "starting_structure": "a calculated one from the Alexandria database"}, "ground_state": {"method": "r²SCAN", "program": "dft", "energy_above_hull_meV_per_atom": 17}, "notes_on_the_results": {"notes": ["By their coarse meshes of k-points, the list's energies can be several meV off.", "Spins are opposed in half of the Os–Os pairs at 4.79 Å and in all at 5.22 Å. The spins form alternating (110) layers, 4.4 Å apart.", "This is the lowest state found from seven collinear starts. The list's distances and energies, per Os, are from rougher runs with fewer k-points, on the structure relaxed from parallel spins. With the two compared states relaxed and with the full k-points, this state lies 9.3 meV per Os below parallel spins. The list leaves out further states, from +0.4 up.", "Without a U, the gap in r²SCAN of a compound with moments on an open d shell can be several times too narrow."]}}